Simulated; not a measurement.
{"formula": "Tl3ErBr6", "space_group": "C2", "property": "refractive index and optical absorption", "method": {"name": "r²SCAN+rVV10 by independent particles, moved to HSE06's gap, without excitons, local fields, phonons or spin–orbit coupling", "program": "our DFT code", "known_error": "We have no test with 4f electrons held in the core, and in our tests on 54 other crystals with direct gaps over 1.2 eV, it missed the refractive index measured below the gap by 3% on average."}, "notes": ["If p, d or f levels of Tl form a band edge, spin–orbit coupling mixes them, which can brighten a weak or forbidden transition, though not one that parity forbids, and can shrink the spread between polarisations. The 4f electrons of Er are held in the core, so every transition from or to them is missing, and the real crystal can absorb light below these onsets.", "The onsets share the error of HSE06's gap. In our tests on ten halides of Tl or Pb, HSE06 without spin–orbit coupling missed the measured gap by 0.3 eV on average, either way.", "In our tests on five halides of Tl or Pb, HSE06's gap with the coupling was 0.4 to 1.0 eV narrower than the measured one.", "The remaining notes are on the crystal's structure and ground state.", "Er is calculated as trivalent, with its 4f electrons held in the core, so their moment and levels are left out. Its PAW file is pslibrary's, regenerated with an added f projector that was set by agreement with VASP.", "The gap in r²SCAN+rVV10 is usually too narrow, but the 4f levels that are left out, above all Pr's and Tb's, can really lie inside a wide gap, and make the real one narrower still.", "With spin–orbit coupling a gap in r²SCAN+rVV10 is usually too narrow, so it needn't be nearer the real one than the gap without.", "The ground state's values with spin–orbit coupling are our DFT code's without it, plus the changes that VASP finds in r²SCAN, since our DFT code can't add it with our PAW files that hold 4f electrons in the core."], "caution": "Some of these results are doubtful; see the notes after them.", "values": {"refractive_index_at_long_wavelengths": 1.99, "electronic_permittivity": 3.97, "refractive_index_at_589_nm": 2.07, "refractive_index_at_589_nm_by_polarisation": {"nearly perpendicular to the ab plane": 2.01, "at 8° from a": 2.09, "along b": 2.1}, "birefringence_at_long_wavelengths": 0.079, "birefringence_at_589_nm": 0.092, "abbe_number": 19, "onset_of_direct_absorption_at_1_per_μm_eV": 4.24, "onset_above_band_gap_eV": 0.37, "onset_of_direct_absorption_at_10_per_μm_eV": 4.44, "direct_absorption_at_589_nm_per_μm": 0, "efficiency_of_an_ideal_solar_cell_0.5_μm_thick_by_direct_absorption_percent": 0.0}, "structure": {"cell": {"a": 8.002, "b": 13.801, "c": 7.355, "beta": 112.95}, "sites": [["Tl", "2a", 0, 0, 0], ["Tl", "2a", 0, 0.3318, 0], ["Tl", "2b", 0, 0.4867, 0.5], ["Er", "2a", 0, 0.6701, 0], ["Br", "4c", 0.2002, 0.6695, 0.7649], ["Br", "4c", 0.2306, 0.5281, 0.2346], ["Br", "4c", 0.2261, 0.8097, 0.2411]], "relaxed_in": "r²SCAN+rVV10", "starting_structure": "a calculated one, made by putting other elements into a structure from the Materials Project or the Crystallography Open Database and relaxing it with the learned potential PET-OMat"}, "ground_state": {"method": "r²SCAN+rVV10", "program": "our DFT code", "energy_above_hull_meV_per_atom": 39, "magnetic_order_without_4f_moments": "none"}, "notes_on_the_results": {"notes": ["Every transition is moved up by 0.51 eV, which makes the least direct gap 4.03 eV, as in HSE06. The band gap in HSE06 is 3.87 eV, and without phonons nothing is absorbed between the two.", "The transition across r²SCAN+rVV10's least direct gap, at Γ, is weak: its Kane energy 2|p|²/m is 0.03 eV, as a mean over polarisations. The first transition at that point whose mean Kane energy is 1 eV or more lies 0.85 eV higher.", "Some polarisation reaches 1 per μm at 4.17 eV, and at 4.29 eV all of them do, a spread of 0.12 eV. The first polarisation lies at 44° from a and the last at 28° from a, 72° apart.", "Up to 11 eV, the mean ε₂, smoothed by 0.1 eV, has peaks of 6.2 at 5.6 eV, 7.3 at 6.4 eV and 2.9 at 8.8 eV.", "Spin–orbit coupling, which is left out, narrows the least direct gap by an estimated 0.25 eV, and may move the onsets by as much.", "The remaining notes are on the crystal's structure and ground state.", "The crystal lies 39 meV per atom above another structure of this formula, one from OQMD in space group P2_1/c.", "The ground state's band edges weren't searched for again with spin–orbit coupling, so its gap with that may be too wide."]}, "run_times": {"this_property": ["Our DFT code, HSE06 single point with band energies (10 atoms, 20 k-points, bands at 4 k-points): 72 s on 16 vCPUs (AMD EPYC).", "Our DFT code, r²SCAN+rVV10 single point with independent-particle optics (10 atoms, 48 k-points, 24-point k-mesh for the optics, 115 bands, k·p interpolation between the k-points): 2.8 min on 4 vCPUs (Intel Xeon).", "Our DFT code, r²SCAN+rVV10 single point with independent-particle optics (10 atoms, 48 k-points, 1 k-point for the optics, 35 empty bands): 1.7 min on 4 vCPUs (Intel Xeon).", "Together these used 37 vCPU-minutes."]}}